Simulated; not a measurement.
{"formula": "TiO2", "space_group": "I4_1/amd", "property": "point defect", "of": {"defect": "interstitial F"}, "method": {"name": "HSE06 supercell at one k-point, with the atoms relaxed from where r²SCAN left them after a search in PBEsol, and corrected for its size, with r²SCAN's changes of energy in a larger supercell of 144 atoms", "program": "VASP 6.6.1, with our DFT code for the band gap and the permittivities, and pydefect 0.10.1 for the correction", "known_error": "This sort of defect wasn't checked systematically, but donors' levels deeper than 0.1 eV were 0.3 eV from measured ones on average, and anion vacancies' 0.5 eV; those tests had no larger supercell and no relaxation in the hybrid. This method failed a later check on impurities of many sorts, though it would have passed without the cases in Ge. It missed 11 of 52 measured levels, and we allowed at most a fifth. With each missed one put at a band edge, it was off by 17% of the gap on average, and a guess of mid-gap by 24%. That leaves out 54 more, which it hadn't settled or hadn't been run for. Of the 33 in hosts other than Ge it missed 2, and was off by 9%, against that guess's 24%."}, "notes": ["Charges from +3 to −1 were calculated, in a supercell of 72 atoms whose images lie 9.6 Å apart. There, at one mean-value k-point, away from Γ, VASP relaxed 19 defect structures with PBEsol, and then, with r²SCAN, the best at each charge that the defect held. A relaxation stops, often at its first step in the second functional, once it is predicted to gain under 4 meV more in the first or 8 meV in the second, and that gain is counted. One that runs out of steps may have up to 50 meV left. The size correction (after Kumagai and Oba) uses a static permittivity of 27 to 57 by axis.", "The remaining notes are on the crystal's structure and ground state.", "The gap in r²SCAN is typically 20 to 30% too narrow, by our tests."], "caution": "Some of these results are doubtful; see the notes after them.", "values": {"host_band_gap_eV": 3.67, "stable_charges": [3, 2, 1, -1], "transition_levels": [{"charges": "+3/+2", "above_valence_band_eV": 0.32, "below_conduction_band_eV": 3.35}, {"charges": "+2/+1", "above_valence_band_eV": 0.94, "below_conduction_band_eV": 2.73}, {"charges": "+1/-1", "above_valence_band_eV": 2.43, "below_conduction_band_eV": 1.24}]}, "structure": {"origin_choice": 2, "cell": {"a": 3.778, "c": 9.583}, "sites": [["Ti", "4a", 0, 0.75, 0.125], ["O", "8e", 0, 0.25, 0.0823]], "relaxed_in": "r²SCAN", "starting_structure": "a measured one from the Crystallography Open Database"}, "ground_state": {"method": "r²SCAN", "program": "our DFT code", "energy_above_hull_meV_per_atom": 0, "magnetic_order": "none"}, "notes_on_the_results": {"notes": ["VASP then relaxed the perfect cell and five of the defect's structures in HSE06, on the same lattice. The perfect cell's atoms moved by up to 0.01 Å, which gained 0.03 eV, and the defect's structures were given the same moves beforehand. The valence-band top is the perfect cell's highest level, moved by r²SCAN's step from its k-point to the true top. The gap of 3.67 eV is HSE06's by our DFT code on r²SCAN's structure, plus the 0.03 eV by which relaxing widened it at the cell's k-point.", "With r²SCAN, VASP also relaxed the states that are stable or nearly so in a larger supercell, of 144 atoms whose images lie 12.2 Å apart, and corrected them likewise. That changed their energies by +0.18 eV at +3, +0.05 eV at +2, +0.01 eV at +1, −0.01 eV at 0 and +0.01 eV at −1. HSE06 wasn't run in that cell, and its energies at those charges are given the same changes. A still larger cell might move a level by up to as much again, either way.", "As the Fermi level rises through the gap, the defect's charge goes from +3 to +2, then +1, then −1. (+3/+2) lies 0.32 eV above the valence-band top and 3.35 eV below the conduction-band bottom. (+2/+1) lies 0.94 eV above the valence-band top and 2.73 eV below the conduction-band bottom. (+1/−1) lies 2.43 eV above the valence-band top and 1.24 eV below the conduction-band bottom. It takes more than one electron at once (negative U), and there the charge 0 lies 0.86 eV higher.", "Counting from the valence-band top, the study from r²SCAN's energies, in HSE06's gap of 3.64 eV on r²SCAN's structure, has (+3/+2) at 0.22 eV; (+2/+1) at 0.73 eV; (+1/−1) at 2.18 eV.", "At a charge of −1, it has 2 Ti at 2.05 Å and 3 O at 2.17 to 2.33 Å, and one O atom has moved 0.8 Å away from it. At a charge of +1, it has 3 Ti at 2.06 to 2.15 Å and 2 O at 2.44 Å, and one O atom has moved 2.4 Å away from it. At a charge of +2, with one unpaired electron and 87% of the atoms' spin on two O, it has 3 Ti at 2.06 to 2.15 Å and 3 O at 2.43 to 2.48 Å, and one O atom has moved 2.2 Å away from it. At a charge of +3, it has 3 Ti at 2.08 to 2.18 Å and 3 O at 2.32 to 2.47 Å, and one O atom has moved 2.0 Å away from it.", "The defect's own relaxation in HSE06 gained 0.42 eV at +3, 0.29 eV at +2, 0.03 eV at +1, 0.02 eV at 0 and 0.02 eV at −1.", "Each charge's spin was chosen at a k-point that splits degenerate levels, and in PBEsol unless another came close there, so a higher one may be the true one. Only its likeliest places were calculated, so a lower one may have been missed. At a charge of +1, +2 and +3 it has pushed one O so far that it may have taken that atom's site, and left that atom as the interstitial. The two may then cost less apart. Only the nearest neighbours are listed, so longer bonds may be left out.", "In the study in r²SCAN, the last hole at a charge of +3 is bound hardly more deeply, if at all, than one that traps itself in the perfect crystal, which gains 0.35 eV with its self-interaction avoided. So it may belong or pass to the host, and that charge may not be stable. In such a compound of Ti, HSE06's gap may be too wide as well as too narrow, and the levels' depths err with it.", "The functionals r²SCAN, HSE06 and DD-RSH-CAM agree that this defect can turn positive (a donor level) or negative (an acceptor level), and that it is stable at a charge of +3, +2, +1 and −1. A level counts here however deep it is, and needn't dope the crystal. Of the levels that can be compared, (+2/+1) differs most: r²SCAN, HSE06 and DD-RSH-CAM put it 20%, 26% and 34% of the way up their gaps, and differ by 14% of the gap. These results aren't independent: each hybrid starts from r²SCAN's structures and spins and tries no other charge, and r²SCAN takes HSE06's band edges.", "Across a series of dopants between the atoms in this crystal, r²SCAN, HSE06 and DD-RSH-CAM mostly agree on the trend of the levels that all three give as values. Among 14 dopants, 55 pairs of those levels have the same charges and lie at least 5% of the gap apart in some functional, and all three put 48 of these pairs in the same order. That leaves out any level that one of them doesn't settle, on which they may agree less. On whether a dopant can turn positive, negative, both or neither anywhere in the gap, they agree for 9 of the 9 whose stable charges all three give."]}, "run_times": {"this_property": ["Our DFT code, r²SCAN single point (6 atoms, 147 k-points): 3 s on 4 vCPUs (AMD EPYC).", "Our DFT code, HSE06 single point with band energies (6 atoms, 147 k-points, bands at 5 k-points): 23 s on 16 vCPUs (AMD EPYC).", "Our DFT code, r²SCAN single point with band energies (6 atoms, 243 k-points, bands at 4 k-points): 7 s on 4 vCPUs (AMD EPYC).", "Our DFT code, r²SCAN DFPT Γ-point phonons, permittivity and Born charges with their ground state (6 atoms, 200 k-points, further k-points of its own for the field's response): 23 s on 4 vCPUs (Intel Xeon).", "pydefect, finite-size charge corrections, 34 runs: 2 to 3 s each on 4 vCPUs, summing to 73 s.", "Its runs, timed or not, include those on the perfect crystal, and the semilocal search for the defect's structures."]}}